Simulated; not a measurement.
{"material": "amorphous Co₇₉Y₂₁", "nominal_atomic_percent": {"Co": 79.0, "Y": 21.0}, "how_its_cells_were_made": "The learned potential PET-OMat-S 1.0 cooled 4 melts of about 100 atoms (starting temperature 1500 to 1700 K) at 12 to 13 K/ps, with its pressure corrected to DFT's, to 45% of their starting temperature, and then to 300 K in a few ps. VASP, in r²SCAN at one k-point, with collinear spin from a ferromagnetic start, then relaxed each glass's atoms and volume at 0 K. So fast a quench leaves more disorder than a real glass has, and the composition may really crystallise or unmix.", "cell": "Number 2 of 4. One cell's values scatter about the glass's.", "atoms_in_the_cell": {"Co": 79, "Y": 21}, "structure": {"method": "A learned potential's quench, relaxed in r²SCAN by VASP.", "cubic_cell_side_angstrom": 11.399, "positions_angstrom": {"Co": [[9.83, 7.6, 0.9], [9.94, 5.19, 6.33], [8.31, 8.04, 2.89], [7.1, 7.18, 1.07], [0.02, 10.85, 1.96], [0.89, 1.0, 3.73], [2.52, 6.54, 4.94], [4.3, 10.6, 1.49], [8.29, 9.41, 0.94], [3.35, 8.27, 8.76], [10.93, 10.59, 4.59], [6.7, 10.79, 2.12], [1.66, 7.21, 2.98], [10.68, 6.55, 2.8], [1.73, 9.62, 7.11], [1.87, 10.35, 0.54], [7.05, 1.08, 3.96], [7.02, 7.63, 5.05], [0.54, 5.14, 4.25], [3.1, 6.09, 7.3], [2.94, 8.36, 1.32], [4.92, 6.42, 5.16], [7.94, 3.33, 9.53], [8.91, 10.61, 3.0], [9.09, 9.02, 5.02], [8.14, 1.57, 1.92], [9.01, 2.47, 11.37], [5.89, 9.34, 9.42], [7.26, 9.31, 6.73], [6.5, 2.61, 5.82], [6.14, 5.01, 1.49], [8.6, 3.34, 7.06], [0.24, 0.07, 10.53], [7.33, 5.26, 5.91], [7.1, 9.97, 4.32], [4.99, 10.97, 3.78], [10.07, 1.14, 3.25], [1.52, 3.15, 3.43], [2.33, 3.78, 10.49], [9.16, 6.47, 4.5], [7.41, 10.79, 8.36], [1.7, 9.93, 9.47], [1.03, 2.2, 9.41], [2.41, 4.33, 5.57], [2.42, 1.62, 7.57], [10.54, 8.87, 3.05], [0.78, 0.23, 8.21], [8.76, 10.33, 10.16], [5.98, 9.23, 0.33], [6.05, 0.29, 5.93], [6.83, 1.6, 7.97], [7.0, 5.98, 3.37], [0.62, 8.42, 1.32], [4.46, 3.95, 0.11], [8.3, 5.39, 8.24], [1.18, 7.61, 8.24], [10.44, 6.71, 8.13], [3.33, 8.19, 6.3], [1.15, 0.09, 5.95], [1.81, 7.98, 10.66], [2.59, 0.76, 2.13], [5.15, 9.27, 5.48], [11.06, 7.26, 10.3], [2.74, 2.99, 1.4], [5.54, 2.81, 9.79], [2.15, 5.9, 9.42], [5.86, 4.25, 4.36], [4.6, 4.38, 6.36], [4.34, 4.65, 8.94], [10.68, 9.52, 11.18], [6.89, 3.18, 0.33], [8.63, 7.26, 6.72], [6.42, 4.04, 7.84], [4.6, 2.36, 7.64], [2.36, 3.83, 8.01], [6.53, 5.08, 10.13], [3.88, 9.61, 10.67], [0.84, 5.47, 6.88], [9.51, 0.1, 0.75]], "Y": [[3.69, 5.11, 2.9], [8.78, 3.65, 3.98], [1.11, 5.6, 0.84], [6.65, 0.45, 10.84], [5.76, 7.0, 7.68], [2.34, 9.8, 3.9], [5.29, 2.11, 2.2], [5.2, 8.18, 2.92], [9.61, 1.27, 9.03], [0.13, 7.77, 5.5], [0.12, 2.7, 6.15], [8.85, 5.1, 0.78], [4.52, 6.76, 11.03], [3.21, 1.1, 10.56], [8.83, 0.47, 5.86], [0.15, 2.23, 0.96], [3.57, 1.73, 4.98], [8.14, 7.68, 9.89], [10.3, 9.49, 8.0], [10.82, 4.39, 9.3], [4.27, 10.75, 7.73]]}}, "density": {"method": "The volume that VASP's r²SCAN gave after the learned potential's quench.", "known_error": "Against 31 measured amorphous metals it was 3% high on average, and its root-mean-square error in a change was 9%.", "g_per_cm3": 7.31}}